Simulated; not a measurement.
{"formula": "RbNpO2(CO3)", "space_group": "Pmn2_1", "property": "magnetic ground state among collinear orders", "method": {"name": "r²SCAN+U (U = 1 eV on Np)", "program": "dft", "known_error": "Our tests don't give its error for the magnetic order of a compound of Np or Pu, and it can choose the wrong order, or give one to a crystal that really has none."}, "notes": ["The moments are spins alone, and a site's is that within a sphere whose radius is about 0.4 of its atom's shortest bond.", "A label such as O2 counts that element's sites, in the structure's order.", "The values with spin–orbit coupling rest on a further run, with no atom moved and the spins started along c. All the others leave it out. A small change in an actinide's spin doesn't show that the coupling matters little.", "The moments on neptunium are the spins alone, without the orbital moment, which opposes the spin and is usually as large or larger. The real moments on neptunium, and their order, may be quite different, or they may vanish."], "caution": "Some of these results are doubtful; see the notes after them.", "structure": {"cell": {"a": 4.937, "b": 4.413, "c": 13.061}, "sites": [["Rb", "2a", 0, 0.1143, 0], ["Np", "2a", 0, 0.6292, 0.275], ["C", "2a", 0, 0.7485, 0.7769], ["O", "2a", 0, 0.4568, 0.7882], ["O", "2a", 0, 0.6124, 0.135], ["O", "2a", 0, 0.6476, 0.4149], ["O", "4b", 0.2305, 0.8793, 0.7724]], "relaxed_in": "r²SCAN+U (U = 1 eV on Np)", "starting_structure": "a guess, made by putting other elements into another crystal's structure, and relaxing or resizing it with learned potentials"}, "values": {"magnetic_order": "ferromagnetic", "kind_of_order_is_decided_in_this_method": false, "net_moment_μB_per_formula_unit": 2.0, "magnetisation_T": 0.16, "site_moments_μB": {"Np": 1.57, "O2": -0.08, "O3": -0.08}, "with_spin_orbit": {"sizes_of_spin_moments_μB": {"Np": 1.51}, "net_spin_moment_μB_per_formula_unit": 1.93}, "without_it_on_the_same_k_points": {"sizes_of_spin_moments_μB": {"Np": 1.57}, "net_spin_moment_μB_per_formula_unit": 2.0}}, "ground_state": {"method": "r²SCAN+U", "program": "dft", "energy_above_hull_meV_per_atom": 0}, "notes_on_the_results": {"notes": ["The lowest orders that were compared lie within 1 meV per magnetic atom of each other, so in this method the crystal would order only below about 10 K, if at all, unless other pairs of spins couple more strongly.", "The magnetic order is undecided, since the lowest states are too close to rank with confidence. One of them has opposed spins and no net moment, and the values are for another.", "This is the lowest state found from nine collinear starts. With the full k-points, and relaxed only where that promised a gain, the best other state, in which the share of Np–Np pairs that are opposed is none at 4.41 Å, none at 4.94 Å and all at 7.07 Å, lies within 0.1 meV per Np of it.", "The electrons with a U may settle in several states, and this is the lowest that a search found in this cell."]}}